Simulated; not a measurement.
{"material": "amorphous Si₇₈Zr₂₂ oxide", "nominal_atomic_percent": {"O": 66.67, "Si": 26.0, "Zr": 7.33}, "how_its_cells_were_made": "The learned potential PET-MAD-S 1.6 cooled 6 melts of about 100 atoms (starting temperature 4000 to 4300 K) at 88 to 96 K/ps, with its pressure corrected to DFT's, to 45% of their starting temperature, and then to 300 K in a few ps. VASP, in r²SCAN+rVV10 without spin, then relaxed each glass's atoms and volume at 0 K. Springs kept the hot anions from pairing. So fast a quench leaves more disorder than a real glass has, and the composition may really crystallise or unmix.", "cell": "Number 6 of 6. One cell's values scatter about the glass's.", "atoms_in_the_cell": {"O": 66, "Si": 26, "Zr": 7}, "structure": {"method": "A learned potential's quench, last relaxed in r²SCAN+rVV10 by our DFT code.", "cubic_cell_side_angstrom": 11.158, "positions_angstrom": {"O": [[10.75, 9.57, 6.57], [7.69, 7.6, 2.05], [9.99, 0.1, 4.63], [4.32, 0.57, 10.06], [7.26, 9.05, 4.18], [7.72, 1.13, 3.8], [5.25, 3.38, 7.48], [2.12, 1.88, 10.32], [4.99, 5.83, 8.31], [2.25, 5.52, 1.39], [5.76, 9.27, 9.1], [2.75, 2.57, 1.68], [9.85, 5.76, 0.08], [5.93, 7.33, 11.04], [3.72, 0.55, 6.24], [6.74, 0.93, 10.59], [2.11, 10.29, 10.55], [0.99, 7.09, 10.67], [3.18, 6.12, 3.85], [9.59, 4.94, 8.55], [9.51, 4.92, 5.33], [1.35, 4.15, 4.83], [10.73, 2.96, 6.44], [2.1, 2.54, 6.91], [1.05, 4.33, 10.18], [0.32, 6.61, 5.34], [1.15, 0.34, 5.85], [0.69, 9.49, 4.16], [7.24, 5.06, 7.25], [5.14, 10.5, 4.41], [9.46, 7.28, 6.83], [3.52, 1.28, 3.75], [1.17, 4.98, 7.3], [4.9, 7.9, 4.81], [7.36, 2.55, 1.26], [6.19, 9.34, 6.54], [8.56, 4.79, 1.89], [7.93, 8.75, 10.56], [6.07, 0.5, 7.84], [5.01, 5.43, 5.71], [7.57, 3.12, 9.06], [6.76, 3.66, 3.54], [9.85, 2.61, 3.95], [0.6, 9.57, 1.48], [7.38, 5.57, 9.82], [4.92, 1.1, 1.46], [5.63, 1.89, 5.14], [9.39, 11.01, 10.34], [2.78, 10.91, 1.78], [8.04, 2.82, 5.76], [2.86, 6.91, 6.29], [5.66, 9.91, 0.46], [9.01, 7.11, 4.26], [9.56, 0.8, 1.99], [0.68, 7.39, 7.8], [9.62, 9.14, 2.83], [6.28, 5.03, 1.11], [0.44, 7.26, 2.76], [2.83, 8.26, 0.97], [8.08, 10.03, 8.23], [10.07, 8.68, 9.05], [4.57, 3.52, 10.29], [2.27, 0.25, 8.28], [0.01, 4.43, 2.16], [3.39, 6.08, 10.54], [9.86, 3.1, 0.2]], "Si": [[5.42, 0.33, 0.14], [6.26, 8.83, 10.57], [2.65, 0.47, 9.82], [3.44, 1.19, 2.15], [8.03, 4.64, 8.62], [10.49, 8.33, 7.53], [2.09, 9.73, 0.91], [1.06, 3.61, 6.31], [9.33, 1.11, 3.54], [6.49, 10.12, 7.9], [2.31, 6.81, 0.37], [4.01, 6.58, 5.12], [4.53, 0.75, 4.88], [8.91, 9.71, 9.59], [10.01, 4.43, 1.09], [0.06, 8.82, 2.8], [0.06, 10.46, 5.28], [5.61, 4.92, 7.12], [9.55, 3.31, 5.39], [9.8, 6.47, 5.46], [2.28, 0.93, 6.82], [7.02, 2.39, 4.55], [7.12, 3.92, 1.98], [8.36, 8.26, 3.34], [5.86, 9.18, 4.98], [1.37, 6.46, 6.61]], "Zr": [[8.75, 1.46, 0.3], [5.22, 5.49, 10.21], [1.33, 5.53, 3.26], [5.82, 2.15, 8.91], [7.84, 6.4, 0.55], [2.66, 3.62, 11.15], [0.04, 5.75, 9.52]]}}, "density": {"method": "The volume that VASP's r²SCAN+rVV10 gave after the learned potential's quench.", "known_error": "It was 4% from the measured density (root mean square) in 45 oxide glasses and dense films.", "g_per_cm3": 2.9}, "thermal_conductivity": {"method": "Calculated by the harmonic theory of Allen and Feldman, in r²SCAN+rVV10 without spin, by our plane-wave PAW DFT code. That relaxed the cell's atoms again at its volume, to 0.003 eV/Å, and found its force constants by perturbation theory, at 500 eV and Γ. They were interpolated to 4×4×4 wavevectors, with the long-ranged forces of the Born charges. A mode's diffusivity sums its couplings to the others by the heat flux, and we gave that sum's delta function a Gaussian's standard deviation of 1.4 meV, which is four spacings of the lower half of the modes. The modes have Bose–Einstein statistics, and the structure is frozen at every temperature. Anharmonicity, the long free paths of sound waves, any electrons' heat and a film's interfaces are left out.", "known_error": "It usually reads low, and it failed its check on films. For about 55 bulk oxide glasses at room temperature, it gave a median 0.8 of the measured value, and 0.65 to 1.1 for eight in ten. About a quarter of those were measured as diffusivities, which we multiplied by our own heat capacities. For 19 oxide and nitride films the median was 0.8 too, but that range was 0.5 to 1.6, and it predicted the changes between one laboratory's films no better than assuming none. In–Zn and In–Ga–Zn oxides read 0.45 to 0.75, and no oxide of Hf or Zr could be checked. Other temperatures are nearly unchecked, and the cold values can be much lower still, as Si₃N₄'s was at 100 K.", "at_300_k_w_per_m_k": 0.799, "along_x_y_and_z_at_300_k_w_per_m_k": [0.792, 0.868, 0.736], "by_temperature_w_per_m_k": {"100 K": 0.425, "150 K": 0.572, "200 K": 0.672, "250 K": 0.744, "300 K": 0.799, "400 K": 0.874, "500 K": 0.923, "600 K": 0.954}}, "dielectric_response": {"method": "Perturbation theory in r²SCAN+rVV10 by our DFT code, on a shifted 2×2×2 mesh, with the ions' part from the harmonic modes at Γ. One soft mode can dominate that part in a cell.", "known_error": "These weren't themselves checked against measurements. In 356 oxide cells both constants were a median 2% above those of a method in VASP, whose static constant erred by about 25% against measured oxides. That one was 1.6 to 1.8 times too high for five of nine films with much La or Zr, and only 0.4 to 0.6 of the four highest measured constants, those of Nb₂O₅, SrTa₂O₆, LaLuO₃ and a bismuth borate.", "electronic_dielectric_constant": 2.6, "static_dielectric_constant": 5.9, "mean_born_charges_e": {"O": -1.79, "Si": 3.35, "Zr": 4.46}}, "run_times": ["r²SCAN+rVV10 relaxation, perturbation theory with a field and Allen–Feldman sums in our DFT code (99 atoms): 409 s on 16 vCPUs (AMD EPYC)."]}